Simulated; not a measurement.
{"title": "GaCl₃(g) → GaCl₂* + Cl*, at neighbouring atoms of two dimers in one row (bare Ge and bare Ge) on otherwise H-covered Si(001)-2×1", "sort": "dissociative adsorption", "process": "epitaxy on Si from the vapour, or its doping, pretreatment or contamination", "equation": "GaCl₃(g) → GaCl₂* + Cl*", "surface": "H-covered Si(001)-2×1: rows of dimers, eight to a cell. Each dangling bond bears H, except at the reacting site. The site is neighbouring atoms of two dimers in one row (Ge and Ge), which are bare. What it costs to uncover a site isn't counted. In the equation, * marks a group on the surface.", "molecules": ["gallium trichloride"], "series": [{"series": "dissociative adsorption, as the reaction changes (crystal: Si; face: (001)-2×1; cover of the other sites: H; at neighbouring atoms of two dimers in one row (bare Ge and bare Ge))", "what_changes": "the reaction", "here": "GaCl₃(g) → GaCl₂* + Cl*"}, {"series": "dissociative adsorption, as the site's atoms change (reaction: GaCl₃(g) → GaCl₂* + Cl*; crystal: Si; face: (001)-2×1; cover of the other sites: H; site: neighbouring atoms of two dimers in one row)", "what_changes": "the site's atoms", "here": "at neighbouring atoms of two dimers in one row (bare Ge and bare Ge)"}, {"series": "dissociative adsorption, as the site changes (reaction: GaCl₃(g) → GaCl₂* + Cl*; crystal: Si; face: (001)-2×1; cover of the other sites: H; site's atoms: Ge and Ge)", "what_changes": "the site", "here": "at neighbouring atoms of two dimers in one row (bare Ge and bare Ge)"}], "method": {"slab": "The slab has 7 atomic layers, and was built at the bulk's r²SCAN+rVV10 lattice constants. Its lowest two layers are held, as is the underside's ending of H. The top's reconstruction and cover were chosen, and weren't tested against others. For this record DFT relaxed all but the 64 held atoms of the slab's 158 (Ge₂Si₁₁₀H₄₆), in a periodic cell of 15.37 by 15.37 Å at 90° (2.36 nm²) that is 27.5 Å high.", "dft": "Plane-wave PAW DFT in our DFT code, with a cutoff of 510 eV (around which the plane waves fade out), the single k-point (0.25, 0.25), Gaussian smearing of 0.02 eV and a dipole correction. Each gas is one molecule in a box, at the same cutoff. Structures were converged on r²SCAN+rVV10's own forces, to 0.03 eV/Å unless a doubt says otherwise, by our optimiser, in which a learned potential only chooses the next point. Each energy is then a single point with a search for lower electronic states, magnetic ones included. The values in HSE06-D3(BJ), rev-vdW-DF2 and RPBE are such single points on r²SCAN+rVV10's structures, and not those methods' own minima or saddles. RPBE has no dispersion term, so can put a state that dispersion binds, as it does a large adsorbed molecule, far too high.", "search": "Paths were searched with the potential PET-MAD (PET-MAD-S 1.6, learned from r²SCAN without spin), with D3(BJ) added. From 2 choices of reacting atoms it relaxed 101 poses with the bonds half made, tried to climb from 9 of them to saddles, and drove the bonds from 26 other starts, and found 30 paths, repeats included. DFT puts this surface lowest with opposed spins on its two bare atoms, but the potential knows no spin and searched on the closed shell's structure, so a radical's route could have been missed. One of the lowest paths was then tried in DFT. A lower path, or another reaction altogether, may exist. Any barrier between the gas and the path's start wasn't searched for in DFT."}, "known_errors": ["This sort of step missed our check against measurements. Against 3 measured activation energies of hydrides' and HCl's sticking on Si(001) and Ge(001), with zero-point terms added and the lowest of our mechanisms for each, r²SCAN+rVV10 was off by 0.33 eV on average (98% of their mean size), and too low in each. On the same structures the error was 0.26 eV (77%) in HSE06-D3(BJ), 0.21 eV (62%) in rev-vdW-DF2, 0.19 eV (57%) in RPBE. An apparent activation energy of sticking is only a rough measure of the saddle's energy from the gas.", "In 94 random steps of this kind, a second search with two to four times the tries found a path more than 0.1 eV lower, or one with no barrier, in 6, where barriers averaged 1.0 eV. Six slower ones hadn't ended, and neither search can find a mechanism that wasn't among its routes.", "On our structures, mostly of non-metals, VASP's single points repeated 133 of r²SCAN+rVV10's barriers to 0.008 eV on average (1% of their mean size), and 159 reaction energies to 0.012 eV (1%). A finer k-mesh moved such values by under 0.01 eV on average (under 1%), and by 0.17 eV at most.", "Energies are electronic ones, extrapolated to no smearing, with no zero-point, thermal or entropy terms and no spin–orbit coupling. They hold for this slab and coverage, and the slab's size wasn't varied for this case."], "reacting_bonds": {"site_and_mechanism": "GaCl₂ goes to a surface Ge atom and Cl to the other", "bonds_to_form": ["Ga159–Ge11", "Cl160–Ge15"], "bonds_to_break": ["Ga159–Cl160"]}, "outcome": "No saddle was found, and the barrier is unknown. The path's start and end are nearly one structure, at -2.48 eV from the reactants apart, and the way there wasn't calculated.", "values": [{"quantity": "barrier", "definition": "No saddle was found, in r²SCAN+rVV10. The other methods didn't test that.", "eV": null}, {"quantity": "reaction energy", "definition": "The energy of the path's end less that of the reactants apart. It's negative where the step releases energy. The product is the minimum in which this path ends, and may not be the lowest.", "eV": null, "withheld_because": ["The path's end isn't the equation's product, since Ga159–Cl160 formed again as it relaxed."]}], "states": {"about": "All of these are r²SCAN+rVV10's, unless a key names another method. An atom's number is its place in the cell, and a bonded neighbour is any atom within about 1.3 times the sum of the covalent radii, which at a saddle can be a mere contact. Stiff vibrations are the harmonic ones above 1300 cm⁻¹, of the atoms around the reacting bonds alone. Bader's charges are left out where their basins were doubtful, and on a slab with covalent bonds between like atoms, where their signs can mislead. Löwdin's are on another scale, and are too positive by the electrons that their orbitals miss, as their mean shows. Atoms' moments are Hirshfeld's. A slab's gap and edges are those of the whole thin slab at its k-points, surface states and underside included, so they aren't the material's own. Those points omit Γ, so they can overstate even the slab's gap, and serve only to compare states. Where a molecule has no bound empty level, its LUMO is a state of its box. The dipole is the whole cell's, and is positive where its positive end is on top.", "in_order": [{"state": "the surface before the step", "is": "a minimum", "stiff_vibrations_per_cm": [2158, 2161], "bonded_neighbours_Å": {"Ge11": "Si27 2.38, Si23 2.39, Si12 2.46", "Ge15": "Si27 2.38, Si31 2.39, Si16 2.45"}, "loewdin_charges_e": {"Ge11": -0.05, "Ge15": -0.05, "mean of all atoms": 0.04}, "moments_muB": {"cell": 0.0, "Ge15": -0.51, "Ge11": 0.51}, "gap_eV": {"r²SCAN+rVV10": 1.06, "HSE06-D3(BJ)": 1.41}, "band_edges_from_the_vacuum_eV": {"r²SCAN+rVV10": {"highest_filled": -5.12, "lowest_empty": -4.06}, "HSE06-D3(BJ)": {"highest_filled": -5.27, "lowest_empty": -3.87}}, "dipole_e_Å": 0.19}, {"state": "the arriving gas", "is": "a molecule of GaCl₃", "lengths_Å": {"Ga159–Cl160": 2.1}, "bonded_neighbours_Å": {"Ga159": "Cl160 2.10, Cl161 2.10, Cl162 2.10", "Cl160": "Ga159 2.10"}, "loewdin_charges_e": {"Ga159": 0.85, "Cl160": -0.21, "mean of all atoms": 0.05}, "homo_lumo_gap_eV": {"r²SCAN+rVV10": 5.66, "HSE06-D3(BJ)": 6.6}}, {"state": "the path's end", "is": "a minimum", "lengths_Å": {"Ga159–Ge11": 2.42, "Cl160–Ge15": 2.28, "Ga159–Cl160": 2.6}, "stiff_vibrations_per_cm": [2177, 2181], "bonded_neighbours_Å": {"Ge11": "Si27 2.39, Si23 2.41, Si12 2.45, Ga159 2.42", "Ge15": "Cl160 2.28, Si27 2.37, Si31 2.40, Si16 2.45", "Ga159": "Cl161 2.15, Cl162 2.15, Cl160 2.60, Ge11 2.42", "Cl160": "Ge15 2.28, Ga159 2.60"}, "loewdin_charges_e": {"Ge11": -0.15, "Ge15": 0.21, "Ga159": 0.55, "Cl160": -0.16, "mean of all atoms": 0.04}, "gap_eV": {"r²SCAN+rVV10": 1.97, "HSE06-D3(BJ)": 2.43}, "dipole_e_Å": -0.55}]}, "structures": {"about": "Positions in Å of the reacting groups and the atoms that hold them, with the vacuum along +z. The slab is periodic in its plane, so two bonded atoms may be printed a cell apart. The minima and saddles are r²SCAN+rVV10's.", "the path's end": "Ge11 8.42 7.73 15.06; Si12 10.87 7.70 14.99; Ge15 8.45 11.48 14.86; Si16 10.89 11.52 14.99; Si23 7.78 5.77 13.82; Si27 7.81 9.55 13.64; Si31 7.76 13.51 13.79; Ga159 7.78 8.48 17.28; Cl160 7.60 11.06 16.94; Cl161 5.81 8.21 18.11; Cl162 9.35 8.53 18.75"}, "run_times": ["relaxations with the learned potential PET-MAD and D3(BJ) (158 atoms): 22 s on 8 vCPUs (Intel Xeon).", "r²SCAN+rVV10 relaxation in our DFT code, with the learned potential PET-MAD choosing the steps, 5 runs (158 to 162 atoms): 63 to 624 s each on 16 vCPUs (AMD EPYC, Intel Xeon).", "r²SCAN+rVV10 single point in our DFT code, with a search for lower electronic states, 6 runs (158 to 162 atoms): 145 to 270 s each on 16 vCPUs (AMD EPYC).", "search for the step's paths with the learned potential PET-MAD and D3(BJ) (162 atoms): 2,466 s on 16 vCPUs (Intel Xeon).", "r²SCAN+rVV10 relaxation of a molecule in our DFT code, with the learned potential PET-MAD choosing the steps (4 atoms): 15 s on 8 vCPUs (AMD EPYC).", "r²SCAN+rVV10 single point of a molecule in our DFT code, with a search for lower electronic states (4 atoms): 17 s on 8 vCPUs (AMD EPYC).", "r²SCAN+rVV10 search for saddles and their ends in our DFT code, with the learned potential PET-MAD choosing the steps (162 atoms): 2,068 s on 16 vCPUs (AMD EPYC).", "rev-vdW-DF2 single point of a molecule in our DFT code, with a search for lower electronic states (4 atoms): 13 s on 8 vCPUs (AMD EPYC).", "RPBE single point of a molecule in our DFT code, with a search for lower electronic states (4 atoms): 8 s on 8 vCPUs (AMD EPYC).", "HSE06-D3(BJ) single point of a molecule in our DFT code, with a search for lower electronic states (4 atoms): 15 s on 8 vCPUs (AMD EPYC).", "rev-vdW-DF2 single point in our DFT code, with a search for lower electronic states, 2 runs (158 to 162 atoms): 101 to 190 s each on 16 vCPUs (AMD EPYC).", "RPBE single point in our DFT code, with a search for lower electronic states, 2 runs (158 to 162 atoms): 87 to 163 s each on 16 vCPUs (AMD EPYC).", "HSE06-D3(BJ) single point in our DFT code, with a search for lower electronic states, 2 runs (158 to 162 atoms): 21 to 22 s each on one H200.", "r²SCAN+rVV10 force constants by finite differences in our DFT code, 2 runs (158 to 162 atoms): 1,408 to 3,189 s each on 16 vCPUs (AMD EPYC).", "r²SCAN+rVV10 force constants by finite differences in our DFT code (4 atoms): 50 s on 8 vCPUs (AMD EPYC)."]}